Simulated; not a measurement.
{"formula": "Sc2ZrPt2", "space_group": "P4/mbm", "property": "Bader charges", "method": {"name": "r²SCAN, with Bader's analysis of the density", "program": "our DFT code", "known_error": "In our tests on over 100 crystals, our DFT code's and VASP's mean charges of an element differed by 0.01 e in the median, and by about 0.3 e at most, in perchlorates, where our DFT code's match a calculation with all the electrons."}, "notes": ["A Bader charge is not an oxidation state: in a salt it's usually smaller, and in an alloy it also counts how the atoms share the space.", "Our own script averages the atoms' charges, and gives any maximum of the density on a bond between two like atoms of a non-metal or metalloid to those atoms.", "Electrons between the atoms, as in an electride, count as an atom's unless the density has a maximum there.", "The values leave out spin–orbit coupling."], "structure": {"cell": {"a": 7.272, "c": 3.728}, "sites": [["Sc", "4g", 0.1621, 0.6621, 0], ["Zr", "2b", 0, 0, 0.5], ["Pt", "4h", 0.362, 0.862, 0.5]], "relaxed_in": "r²SCAN", "starting_structure": "a calculated one from the Alexandria database"}, "values": {"mean_charges_e": {"Sc": 1.62, "Zr": 0.98, "Pt": -2.11}, "mean_basin_volumes_Å3": {"Sc": 11.0, "Zr": 19.8, "Pt": 28.4}}, "ground_state": {"method": "r²SCAN", "program": "our DFT code", "energy_above_hull_meV_per_atom": 102, "magnetic_order": "none"}, "run_times": {"this_property": ["Our DFT code, r²SCAN single point with Bader charges (10 atoms, 448 k-points): 32 s on 4 vCPUs (Intel Xeon)."]}}